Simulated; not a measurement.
{"formula": "CsRb2NpO5", "space_group": "Immm", "property": "effective masses", "method": {"name": "r²SCAN without spin–orbit coupling or phonons, as the bare bands' conductivity masses, averaged over each edge's carriers at 300 K", "program": "The DFT code and BoltzTraP2 26.3.1"}, "notes": ["A carrier's mass is the harmonic mean over directions.", "The distance to the next band is the least at one k-point, among the states within 0.1 eV of the edge.", "A density-of-states mass gives the effective density of states at 300 K, and can lie under the conductivity mass where a band isn't parabolic.", "Values are capped at 50 mₑ. A heavier mass is only rough, and the interpolation's noise can make it far too light.", "In reality an actinide's 5f bands are much changed by spin–orbit coupling and by correlation, which are left out, so the figures for any edge that is made of them are only a rough guide.", "Coordinates of k are in the reciprocal axes of the conventional cell.", "The remaining notes are on the crystal's structure and ground state.", "Where empty 5f levels set the gap, that in r²SCAN can be far narrower than a hybrid functional's, and we haven't tested it against measurement.", "With spin–orbit coupling a gap in r²SCAN is usually too narrow, so it needn't be nearer the real one than the gap without."], "caution": "Some of these results are doubtful; see the notes after them.", "structure": {"cell": {"a": 4.378, "b": 6.641, "c": 12.747}, "sites": [["Cs", "2a", 0, 0, 0], ["Rb", "4j", 0.5, 0, 0.2723], ["Np", "2c", 0.5, 0.5, 0], ["O", "2d", 0.5, 0, 0.5], ["O", "8l", 0, 0.2049, 0.3907]], "relaxed_in": "r²SCAN", "starting_structure": "a calculated one from the Alexandria database"}, "values": {"electron_mass_mₑ": "over 50", "electron_masses_by_direction_mₑ": {"along b": "over 50", "along a": "over 50", "along c": "over 50"}, "electron_density_of_states_mass_mₑ": 36, "effective_density_of_conduction_states_at_300_K_per_cm3": 5.5e+21, "conduction_bottom_at": "zone-boundary point k = (0.5, 0, 0.5)", "distance_to_the_next_conduction_band_eV": 0.64, "hole_mass_mₑ": 3.8, "hole_masses_by_direction_mₑ": {"along c": 2.3, "along a": 3.9, "along b": 9.6}, "hole_density_of_states_mass_mₑ": 4.5, "effective_density_of_valence_states_at_300_K_per_cm3": 2.4e+20, "valence_top_at": "zone-boundary point k = (0, 0, 1)", "distance_to_the_next_valence_band_eV": 0.0}, "ground_state": {"method": "r²SCAN", "program": "dft", "energy_above_hull_meV_per_atom": 0, "magnetic_order": "none"}, "notes_on_the_results": {"notes": ["Electrons, whose edge lies at the zone-boundary point k = (0.5, 0, 0.5): 110 mₑ along b, 230 along a and 37000 along c, with a harmonic mean of 230. Their density-of-states mass, with all bands and valleys, is 36.5 mₑ. At the edge's own wavevector, the next band lies 0.64 eV higher. Among the states within 0.1 eV of the edge, that vertical distance is no smaller.", "The gap of these bands, 1.32 eV, is well under HSE06's with spin–orbit coupling, 2.55, so their edges may be other states than the real ones, or have other shapes."], "on_the_method": {"known_error": "We have no test on bands as narrow as its electrons' and holes', whose masses depend strongly on the functional, and whose real carriers often hop as small polarons."}}, "run_times": {"this_property": ["r²SCAN single point with band energies, 3 runs (9 atoms, 48 k-points): from 13 s (bands at 1 k-point) to 21 s (bands at 65 k-points) on 4 vCPUs (Intel Xeon), summing to 51 s.", "r²SCAN single point with band energies, 3 runs (9 atoms, 48 k-points): from 9 s (bands at 203 k-points) to 12 s (bands at 320 k-points) on 16 vCPUs (Intel Xeon), summing to 32 s.", "BoltzTraP2, band interpolation and Boltzmann transport (9 atoms, 4 bands, 246 irreducible k-points): 4 s on 4 vCPUs (AMD EPYC).", "Together these used 12 vCPU-minutes."]}}